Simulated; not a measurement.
{"formula": "Ga3AlSb4", "space_group": "P-43m", "property": "effective masses", "method": {"name": "r²SCAN+rVV10 without spin–orbit coupling or phonons, as the bare bands' conductivity masses, averaged over each edge's carriers at 300 K", "program": "The DFT code and BoltzTraP2 26.3.1", "known_error": "In our tests against HSE06 with spin–orbit coupling, r²SCAN's mean masses were 8% off for the electrons of 12 semiconductors and 13% off for the holes of nine, which were mostly too light."}, "notes": ["The distance to the next band is the least at one k-point, among the states within 0.1 eV of the edge.", "Spin–orbit coupling on its heavy atoms can change the masses markedly.", "Spin–orbit coupling splits a degenerate valence top, and in our tests on nine cubic crystals made the holes' density-of-states mass 1.8 times lighter.", "The remaining notes are on the crystal's structure and ground state.", "Without spin–orbit coupling, a narrow gap in r²SCAN+rVV10 of a compound of Sb, Te, Hg or Tl can be too wide as well as too narrow.", "With spin–orbit coupling a gap in r²SCAN+rVV10 is usually too narrow, so it needn't be nearer the real one than the gap without."], "values": {"electron_mass_mₑ": 0.15, "electron_density_of_states_mass_mₑ": 0.35, "effective_density_of_conduction_states_at_300_K_per_cm3": 5.2e+18, "conduction_bottom_at": "R", "distance_to_the_next_conduction_band_eV": 0.0, "hole_mass_mₑ": 0.3, "hole_density_of_states_mass_mₑ": 1.0, "effective_density_of_valence_states_at_300_K_per_cm3": 2.7e+19, "valence_top_at": "Γ", "distance_to_the_next_valence_band_eV": 0.0}, "structure": {"cell": {"a": 6.119}, "sites": [["Ga", "3c", 0, 0.5, 0.5], ["Al", "1a", 0, 0, 0], ["Sb", "4e", 0.2507, 0.2507, 0.2507]], "relaxed_in": "r²SCAN+rVV10", "starting_structure": "an ordered model of a disordered alloy, made by putting other elements into a structure from the Materials Project or the Crystallography Open Database and relaxing it with the learned potential PET-OMat"}, "ground_state": {"method": "r²SCAN+rVV10", "program": "dft", "energy_above_hull_meV_per_atom": 2, "magnetic_order": "none"}, "notes_on_the_results": {"notes": ["Three bands meet at the conduction bottom.", "Three bands meet at the valence top."]}, "run_times": {"this_property": ["r²SCAN+rVV10 single point with band energies, 2 runs (8 atoms, 5×5×5 k-mesh): 7 s (bands at 1 k-point) and 10 s (bands at 19 k-points) on 4 vCPUs (AMD EPYC).", "r²SCAN+rVV10 single point with band energies, 5 runs (8 atoms, 5×5×5 k-mesh): from 8 s (bands at 242 k-points) to 16 s (bands at 320 k-points) on 16 vCPUs (AMD EPYC), summing to 51 s.", "BoltzTraP2, band interpolation and Boltzmann transport (8 atoms, 6 bands, 479 irreducible k-points): 9 s on 4 vCPUs (Intel Xeon).", "Together these used 15 vCPU-minutes."]}}